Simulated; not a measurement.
{"formula": "Y4P3Se", "space_group": "I4/mmm", "property": "relaxed structure and formation energy", "method": {"name": "r²SCAN", "program": "dft", "known_error": "On compounds other than oxides and halides in our tests, it missed measured formation enthalpies by 0.06 eV per atom and volumes by 1.6% on average. Its competing phases and elements may have used any of our builds. Put on one zero, their energies agreed within 0.13 meV per atom in nine of ten, but about one magnetic run in fifty ended in another state."}, "notes": ["A learned potential took the relaxation's first steps, and DFT finished it. No distortion of lower symmetry was looked for, except any that an order of spins or orbitals brings, so the crystal may be unstable against one.", "The hull is built from a list of measured and predicted phases of these elements, in the same method. Most of those were relaxed by a learned potential and then loosely by DFT, which in a few left the potential's cell as it was.", "In our tests the cohesive energies of 22 transition metals missed by 0.4 eV per atom on average, and a compound carries its elements' errors in proportion.", "The states at the Fermi level are averaged over about 0.1 eV.", "A label such as Y1 counts that element's sites, in the structure's order.", "The formation energy is relative to hcp Y (ferromagnetic in r²SCAN, unlike the real metal; the moments lower that metal by about 40 meV per Y atom), black P (measured enthalpies usually start from red P or else from white P, which lies higher) and trigonal Se.", "Our list of phases has no other structure of this formula, so none was compared."], "values": {"formation_energy_eV_per_atom": -1.977, "energy_above_hull_meV_per_atom": 9, "cohesive_energy_eV_per_atom": 5.62, "band_gap_eV": 0.0, "states_at_fermi_level_per_eV_per_atom": 0.2, "unenhanced_sommerfeld_coefficient_mJ_per_K2_per_mol_of_atoms": 0.48, "density_g_per_cm3": 4.74, "volume_Å3_per_atom": 23.09, "magnetic_order": "none", "dimensions_of_bonding": 3, "is_polar": false, "nearest_neighbours_Å": {"Y–P": 2.76, "Y–Se": 2.85}, "neighbours": {"Y1": "4 P at 2.85 Å and 2 Se at 2.85 Å [YP₄Se₂ octahedron]", "Y2": "5 P (1 at 2.76 and 4 at 2.85 Å) and 1 Se at 2.93 Å [YP₅Se octahedron]", "P1": "6 Y (2 at 2.76 and 4 at 2.85 Å)", "P2": "6 Y at 2.85 Å", "Se": "6 Y (4 at 2.85 and 2 at 2.93 Å)"}, "shortest_distances_of_other_pairs_Å": {"Y–Y": 3.97}, "lowest_mixture_of_other_formulas": [{"formula": "Y6P5Se", "space_group": "C2/m", "share_of_atoms": 0.5, "formation_energy_eV_per_atom": -1.962, "structure_is_from": "Alexandria"}, {"formula": "Y3P2Se", "space_group": "P-3m1", "share_of_atoms": 0.5, "formation_energy_eV_per_atom": -2.01, "structure_is_from": "OQMD"}], "energy_above_that_mixture_meV_per_atom": 9}, "structure": {"cell": {"a": 5.696, "c": 11.387}, "sites": [["Y", "4c", 0, 0.5, 0], ["Y", "4e", 0, 0, 0.2427], ["P", "2a", 0, 0, 0], ["P", "4d", 0, 0.5, 0.25], ["Se", "2b", 0, 0, 0.5]], "relaxed_in": "r²SCAN", "before_relaxation": {"source": "a calculated one from the Alexandria database", "space_group": "I4/mmm", "cell": {"a": 5.7, "c": 11.4}, "sites": [["Y", "4c", 0, 0.5, 0], ["Y", "4e", 0, 0, 0.2426], ["P", "2a", 0, 0, 0], ["P", "4d", 0, 0.5, 0.25], ["Se", "2b", 0, 0, 0.5]]}}, "notes_on_the_results": {"notes": ["Through its 4 P and 2 Se, Y1 shares edges with 12 Y, and corners with 6 Y (Y–P/Se–Y 180°). Through its 5 P and 1 Se, Y2 shares edges with 12 Y, and corners with 6 Y (Y–P/Se–Y 177 to 180°).", "The relaxed crystal is itself among the listed phases, one from Alexandria.", "No lower state came from starting with parallel spins."]}, "run_times": {"relaxation_and_ground_state": ["The learned potential PET-MAD, first guess at the structure, which DFT may not use (8 atoms): 13 s on 4 vCPUs (AMD EPYC).", "r²SCAN single point, 5 runs (8 atoms): from 8 s (200 k-points, light settings) to 13 s (200 k-points, spin-polarised, light settings) on 4 vCPUs (AMD EPYC), summing to 56 s.", "r²SCAN relaxation (8 atoms, 200 k-points, 5 steps): 16 s on 4 vCPUs (AMD EPYC).", "r²SCAN single point with band energies (8 atoms, 245 k-points, bands at 105 k-points): 17 s on 4 vCPUs (AMD EPYC).", "Together these used 6.8 vCPU-minutes."]}}